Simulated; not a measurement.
{"formula": "Rb5Hg3F12", "space_group": "P-62m", "property": "magnetic moments under pressure", "method": {"name": "r²SCAN, from cells of slightly less and more volume with the shape and atoms relaxed, at 0 K", "program": "dft", "known_error": "In our tests of r²SCAN on three strongly magnetic metals, the net moment's fall with pressure was within 12% of the measured one in two of them, but three times too small in YFe₂, and in 29 crystals whose d ln m/d ln V was 1 or more, another meta-GGA found no magnetic order in half, and typically differed by a factor of two in the rest."}, "notes": ["The values leave out spin–orbit coupling.", "The remaining notes are on the crystal's structure and ground state.", "Without a U, r²SCAN can turn an insulating oxide or halide with moments into a metal.", "r²SCAN can give a metal moments that are too large, or that the real one lacks, and can choose the wrong order."], "caution": "The crystal's structure or ground state is in some doubt; see the notes after the results.", "values": {"log_moment_slope_with_log_volume": 0.08, "hydrostatic_bulk_modulus_GPa": 33.4}, "structure": {"cell": {"a": 10.978, "c": 3.767}, "sites": [["Rb", "2c", "1/3", "2/3", 0], ["Rb", "3f", 0.2785, 0, 0], ["Hg", "3g", 0.6574, 0, 0.5], ["F", "3f", 0.5287, 0, 0], ["F", "3f", 0.788, 0, 0], ["F", "6k", 0.2188, 0.4431, 0.5]], "relaxed_in": "r²SCAN", "starting_structure": "a calculated one from the Alexandria database"}, "ground_state": {"method": "r²SCAN", "program": "dft", "energy_above_hull_meV_per_atom": 3, "magnetic_order": "ferromagnetic", "kind_of_order_is_decided_in_this_method": false}, "notes_on_the_results": {"notes": ["With 2% less and more volume (steps of 0.02 in ln V), and the shape and atoms relaxed, in the same magnetic order, the pressure changes by +0.70 and −0.63 GPa, which is a bulk modulus of 33.4 GPa. Each 1% of volume changes a by 0.37% and c by 0.26%.", "The integral of the spin density's size, which is 0.06 μB per atom, changes by −0.16% when squeezed and by +0.16% when stretched, so d ln m/d ln V is 0.08. The net moment doesn't change.", "The remaining notes are on the crystal's structure and ground state.", "The magnetic order is undecided, since a rougher run with opposed spins, which are slight within the atomic spheres, ended near or below parallel spins and wasn't followed up."]}, "run_times": {"this_property": ["r²SCAN relaxation in a fixed cell, 5 runs (20 atoms, 325 k-points, spin-polarised): from 18 s (1 step) to 2.3 min (4 steps) on 16 vCPUs, summing to 5.8 min."]}}